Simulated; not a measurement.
{"title": "Oxidant's insertion, on α-cristobalite SiO₂(101) with 4.9 single silanols per nm²: first Zr(NEtMe)₄ binds at O–H and loses NEtMe as HNEtMe; and in this step O₃ enters a C–H bond of the grafted group's NEtMe", "sort": "oxidant's insertion", "process": "Steps of this sort occur in a co-reactant's half-cycle of atomic layer deposition. These molecules and this surface are one of many combinations that were calculated for comparison, and need not be a working process.", "equation": "O–Zr(NEtMe)₃* + O₃ → O–Zr(NEtMe)₂(NMeCHMe–OOOH)*", "notation": "A star marks what is bound to the surface. The atoms before a grafted atom count the surface's hydrogens that its ligands have taken, and it may be bonded to more. NEtMe is ethylmethylamido.", "surface": "α-cristobalite SiO₂(101) with 4.9 single silanols per nm², carrying the product of O–H* + Zr(NEtMe)₄ → O–Zr(NEtMe)₃* + HNEtMe. Its Zr atom is bonded to one O and one OH of the face's own", "molecules": ["Zr(NEtMe)₄, tetrakis(ethylmethylamido)zirconium (TEMAZ)", "O₃, ozone"], "series": [{"series": "on several surfaces: first Zr(NEtMe)₄ binds at X–H and loses NEtMe as HNEtMe; and in this step O₃ enters a C–H bond of the grafted group's NEtMe", "what_changes": "the surface", "here": "α-cristobalite SiO₂(101) with 4.9 single silanols per nm²"}, {"series": "on α-cristobalite SiO₂(101) with 4.9 single silanols per nm²: first M(NEtMe)₄ binds at O–H and loses NEtMe as HNEtMe; and in this step O₃ enters a C–H bond of the grafted group's NEtMe", "what_changes": "the central atom M", "here": "Zr"}, {"series": "on α-cristobalite SiO₂(101) with 4.9 single silanols per nm²: first ZrL₄ binds at O–H and loses L as HL; and in this step O₃ enters a C–H bond of the grafted group's L", "what_changes": "the ligand L", "here": "NEtMe"}], "method": {"slab": "The slab was cut from the bulk crystal, with two sheets of tetrahedra. Its lowest layers are held at the bulk's places, and their cut bonds are capped with H. Its top was annealed with the learned potential PET-MAD-S 1.6, and r²SCAN+rVV10 then chose among several forms. The cell has r²SCAN+rVV10's own lattice constants. For this record DFT relaxed all but the 40 held atoms of the slab's 148 (ZrSi₃₂C₉H₃₉N₃O₆₄), in a periodic cell of 12.86 by 12.86 Å at 99° (1.63 nm²) that is 27.5 Å high.", "dft": "Plane-wave PAW DFT in our DFT code, with a cutoff of 540 eV (around which the plane waves fade out), the Γ point alone, Gaussian smearing of 0.01 eV and a dipole correction. Each gas is one molecule in a box, at the same cutoff. Structures were converged on r²SCAN+rVV10's own forces, to 0.03 eV/Å unless a doubt says otherwise, by our optimiser, in which a learned potential only chooses the next point. Each energy is then a single point with a search for lower electronic states, magnetic ones included. The values in HSE06-D3(BJ), rev-vdW-DF2 and RPBE are such single points on r²SCAN+rVV10's structures, and not those methods' own minima or saddles. RPBE has no dispersion term, so can put a state that dispersion binds, as it does a large adsorbed molecule, far too high.", "search": "Paths were searched with the potential PET-MAD (PET-MAD-S 1.6, learned from r²SCAN without spin), with D3(BJ) added. From 6 choices of reacting atoms it relaxed 224 poses with the bonds half made, tried to climb from 33 of them to saddles, and drove the bonds from 20 other starts, and found 9 paths, repeats included. A second learned potential made 164 further searches for saddles and relaxed 200 poses of the adsorbed gas. The path that is given began as the second potential's proposal. 5 of the lowest paths were then tried in DFT. The record gives one that runs downhill from the gas if there is one, and otherwise the lowest, preferring those without side reactions. Each saddle has a negative curvature in DFT, and was followed down on both sides. A lower path, or another reaction altogether, may exist. Any barrier between the gas and the path's start wasn't searched for in DFT.", "zero_point_terms": "They are harmonic, from the vibrations of 11 atoms at and around the reacting bonds, with all the others held. Each is for r²SCAN+rVV10's own states, and needn't suit a method whose value is between others."}, "known_errors": ["This sort of step hasn't been checked against measurements. Where 17 of our saddles' energies from the gas were set against experiments, mostly for small molecules on silicon and metals, r²SCAN+rVV10 was off by 0.38 eV on average (70% of their mean size), and too low in 16. On the same structures the error was 0.30 eV (55%) in rev-vdW-DF2, 0.28 eV (51%) in RPBE.", "In 97 random steps of this kind, searched with one potential, a second search with twice the tries found a path more than 0.1 eV lower, or one with no barrier, in 16, where barriers averaged 0.9 eV. Three slower ones hadn't ended, and neither search can find a mechanism that wasn't among its routes.", "On our structures, mostly of non-metals, VASP's single points repeated 133 of r²SCAN+rVV10's barriers to 0.008 eV on average (1% of their mean size), and 159 reaction energies to 0.012 eV (1%). A finer k-mesh moved such values by under 0.01 eV on average (under 1%), and by 0.17 eV at most.", "Energies are electronic ones, extrapolated to no smearing, with no zero-point, thermal or entropy terms and no spin–orbit coupling. They hold for this slab and coverage, and the slab's size wasn't varied for this case."], "doubts": ["Ozone is partly a diradical, which one determinant describes poorly, so its barriers are less sure than the others'.", "Some of these results are doubtful; see the notes after them."], "reacting_bonds": {"site_and_mechanism": "at a CH₂ bonded to one C and one N", "bonds_to_form": ["C126–O149", "H133–O151"], "bonds_to_break": ["C126–H133"]}, "outcome": "Two saddles were found on the path.", "values": [{"quantity": "barrier", "definition": "The energy of saddle 1 less that of the adsorbed complex. It's the path's largest rise from a minimum to a later saddle. The path itself starts 0.47 eV above the latter, and no barrier between those two was calculated. In RPBE, another of the path's saddles or minima gives a larger value, which is the one given.", "eV": {"r²SCAN+rVV10": 0.61, "HSE06-D3(BJ)": 0.46, "rev-vdW-DF2": 0.3, "RPBE": 0.22}, "agreement": "The slab's 3 methods with dispersion span 0.31 eV, or 51% of r²SCAN+rVV10's value.", "zero_point_term_to_add_eV": {"r²SCAN+rVV10": -0.13}}, {"quantity": "saddle's energy from the gas", "definition": "The energy of saddle 1 less that of the reactants apart. It's negative where the saddle lies below the gas's level.", "eV": {"r²SCAN+rVV10": -1.23, "HSE06-D3(BJ)": -0.89, "rev-vdW-DF2": -1.14, "RPBE": -0.63}, "agreement": "The slab's 3 methods with dispersion agree on the sign, and span 0.34 eV, or 28% of r²SCAN+rVV10's value. RPBE, without dispersion, has the same sign as r²SCAN+rVV10.", "zero_point_term_to_add_eV": {"r²SCAN+rVV10": -0.07}}, {"quantity": "reverse barrier", "definition": "The energy of saddle 1 less that of intermediate 1. It's the largest such rise on the way back from the path's end.", "eV": {"r²SCAN+rVV10": 1.41, "HSE06-D3(BJ)": 1.65, "rev-vdW-DF2": 1.26, "RPBE": 1.12}, "agreement": "The slab's 3 methods with dispersion span 0.39 eV, or 28% of r²SCAN+rVV10's value.", "zero_point_term_to_add_eV": {"r²SCAN+rVV10": -0.14}}, {"quantity": "adsorption energy, with the surface already a radical", "definition": "The energy of the adsorbed complex less that of the reactants apart. In that state the surface already has unpaired spins, so the gas isn't merely adsorbed. Only places near the reacting sites were searched.", "eV": {"r²SCAN+rVV10": -1.84, "HSE06-D3(BJ)": -1.35, "rev-vdW-DF2": -1.44, "RPBE": -0.67}, "agreement": "The slab's 3 methods with dispersion agree on the sign, and span 0.49 eV, or 27% of r²SCAN+rVV10's value. RPBE, without dispersion, has the same sign as r²SCAN+rVV10.", "zero_point_term_to_add_eV": {"r²SCAN+rVV10": 0.06}}, {"quantity": "reaction energy", "definition": "The energy of the path's end less that of the reactants apart. It's negative where the step releases energy. The product is the minimum in which this path ends, and may not be the lowest.", "eV": {"r²SCAN+rVV10": -2.41, "HSE06-D3(BJ)": -2.33, "rev-vdW-DF2": -2.14, "RPBE": -1.55}, "agreement": "The slab's 3 methods with dispersion agree on the sign, and span 0.27 eV, or 11% of r²SCAN+rVV10's value. RPBE, without dispersion, has the same sign as r²SCAN+rVV10.", "zero_point_term_to_add_eV": {"r²SCAN+rVV10": 0.1}}], "rate_constants": {"about": "log₁₀ of rates in s⁻¹ over one saddle at one site, by harmonic transition-state theory. Each takes its method's energies, and r²SCAN+rVV10's quantum vibrations of the atoms that the zero-point terms cover, with those under 50 cm⁻¹ raised to that. The spread is that of the methods with dispersion. It isn't the whole error, since tunnelling, other paths, anharmonic motion and the other atoms' entropy are left out. None is given where a barrier is too low for the theory, or from a molecule that the method binds by under 3kT. They haven't been checked against measurements, and aren't rates of growth or etching.", "tables": [{"of": "From the adsorbed complex over saddle 1. The molecule can desorb instead, so this doesn't rank gases by how readily they react. In RPBE another saddle or minimum gives a larger rise, so there the step is probably slower.", "rates": [{"celsius": 100, "log10_per_second": {"r²SCAN+rVV10": 6.4, "HSE06-D3(BJ)": 8.4, "rev-vdW-DF2": 10.5, "RPBE": null}, "spread_in_decades": 4.1}, {"celsius": 200, "log10_per_second": {"r²SCAN+rVV10": 7.8, "HSE06-D3(BJ)": 9.4, "rev-vdW-DF2": 11.1, "RPBE": null}, "spread_in_decades": 3.3}, {"celsius": 300, "log10_per_second": {"r²SCAN+rVV10": 8.7, "HSE06-D3(BJ)": 10.0, "rev-vdW-DF2": 11.4, "RPBE": null}, "spread_in_decades": 2.7}, {"celsius": 400, "log10_per_second": {"r²SCAN+rVV10": 9.4, "HSE06-D3(BJ)": 10.5, "rev-vdW-DF2": 11.7, "RPBE": null}, "spread_in_decades": 2.3}]}, {"of": "Backwards from intermediate 1 over saddle 1.", "rates": [{"celsius": 100, "log10_per_second": {"r²SCAN+rVV10": -4.5, "HSE06-D3(BJ)": -7.7, "rev-vdW-DF2": -2.5, "RPBE": -0.5}, "spread_in_decades": 5.2}, {"celsius": 200, "log10_per_second": {"r²SCAN+rVV10": -0.9, "HSE06-D3(BJ)": -3.4, "rev-vdW-DF2": 0.7, "RPBE": 2.3}, "spread_in_decades": 4.1}, {"celsius": 300, "log10_per_second": {"r²SCAN+rVV10": 1.5, "HSE06-D3(BJ)": -0.6, "rev-vdW-DF2": 2.8, "RPBE": 4.1}, "spread_in_decades": 3.4}, {"celsius": 400, "log10_per_second": {"r²SCAN+rVV10": 3.2, "HSE06-D3(BJ)": 1.4, "rev-vdW-DF2": 4.3, "RPBE": 5.4}, "spread_in_decades": 2.9}]}]}, "notes": ["Where two minima follow each other on the path, the saddle between them wasn't located. They can differ in conformation or in bonding.", "rev-vdW-DF2's values are less sure, since the program warned of the adsorbed complex (changed order).", "RPBE's values are less sure, since the program warned of the adsorbed complex (changed order)."], "states": {"about": "All of these are r²SCAN+rVV10's, unless a key names another method. An atom's number is its place in the cell, and a bonded neighbour is any atom within about 1.3 times the sum of the covalent radii, which at a saddle can be a mere contact. Energies count from the surface before the step, with any arriving gas far away. An imaginary wavenumber is from DFT's curvature along a direction that the optimiser's model gave, so its size is a lower limit. Atoms' moments are Hirshfeld's. A slab's gap and edges are those of the whole thin slab at its k-points, surface states and underside included, so they aren't the material's own. Where a molecule has no bound empty level, its LUMO is a state of its box. The dipole is the whole cell's, and is positive where its positive end is on top.", "in_order": [{"state": "the surface before the step", "is": "a minimum", "lengths_Å": {"C126–H133": 1.1}, "bonded_neighbours_Å": {"C126": "H132 1.10, H133 1.10, N127 1.46, C125 1.52", "H133": "C126 1.10"}, "bader_charges_e": {"C126": 0.4, "H133": -0.03}, "gap_eV": {"r²SCAN+rVV10": 3.59, "HSE06-D3(BJ)": 4.37}, "band_edges_from_the_vacuum_eV": {"r²SCAN+rVV10": {"highest_filled": -4.75, "lowest_empty": -1.17}, "HSE06-D3(BJ)": {"highest_filled": -5.37, "lowest_empty": -1.0}}, "dipole_e_Å": 0.33}, {"state": "the arriving gas", "is": "a molecule of O₃", "bonded_neighbours_Å": {"O149": "O150 1.27", "O151": "O150 1.27"}, "bader_charges_e": {"O149": -0.1, "O151": -0.1}, "moments_muB": {"molecule": 0.0, "O149": 0.34, "O151": -0.34}, "homo_lumo_gap_eV": {"r²SCAN+rVV10": 2.37, "HSE06-D3(BJ)": 4.42}}, {"state": "the adsorbed complex", "is": "a minimum off the path, the lowest that was found with the gas whole, which may lie at another site", "energy_eV": -1.84, "lengths_Å": {"O149–Zr112": 2.27, "O151–Zr112": 2.34}, "bonded_neighbours_Å": {"Zr112": "O98 2.04, O149 2.27, O151 2.34, O104 2.68, N127 2.07, N115 2.19, N139 2.30", "O149": "O150 1.36, Zr112 2.27", "O151": "O150 1.34, Zr112 2.34"}, "bader_charges_e": {"Zr112": 2.55, "O149": -0.5, "O151": -0.41, "sum over the atoms from the gas": -0.84}, "moments_muB": {"cell": -2.0, "N139": -0.62, "O150": -0.37, "O151": -0.31, "O149": -0.21}, "gap_eV": {"r²SCAN+rVV10": 1.0, "HSE06-D3(BJ)": 1.76}, "dipole_e_Å": 0.29, "other_bonds_since_the_reactants": "Zr112–O149 and Zr112–O151 formed"}, {"state": "the path's start", "is": "a minimum", "energy_eV": -1.37, "lengths_Å": {"C126–O149": 3.73, "H133–O151": 2.32, "C126–H133": 1.1}}, {"state": "saddle 1", "is": "a saddle", "energy_eV": -1.23, "lengths_Å": {"C126–O149": 3.73, "H133–O151": 1.49, "C126–H133": 1.2}, "angles_deg": {"H133–C126–O149": 34, "C126–H133–O151": 175}, "imaginary_wavenumber_per_cm": 465, "bonded_neighbours_Å": {"C126": "H132 1.09, H133 1.20, N127 1.39, C125 1.52", "H133": "C126 1.20", "O149": "O150 1.39", "O151": "O150 1.31"}, "bader_charges_e": {"C126": 0.36, "H133": 0.23, "O149": -0.54, "O151": -0.3, "sum over the atoms from the gas": -0.77}, "moments_muB": {"cell": 0.0, "N127": 0.39, "O150": -0.29, "O151": -0.23, "O149": -0.14}, "gap_eV": {"r²SCAN+rVV10": 1.09, "HSE06-D3(BJ)": 1.94}, "dipole_e_Å": 0.59}, {"state": "intermediate 1", "is": "a minimum", "energy_eV": -2.64, "lengths_Å": {"C126–O149": 3.66, "H133–O151": 0.98, "C126–H133": 3.13}, "bonded_neighbours_Å": {"C126": "H132 1.09, N127 1.28, C125 1.48", "H133": "O151 0.98", "O149": "O150 1.43", "O151": "H133 0.98, O150 1.45"}, "bader_charges_e": {"C126": 0.74, "H133": 0.58, "O149": -0.64, "O151": -0.6, "sum over the atoms from the gas": -1.33}, "gap_eV": {"r²SCAN+rVV10": 2.71, "HSE06-D3(BJ)": 4.01}, "dipole_e_Å": 0.63}, {"state": "intermediate 2", "is": "a minimum", "energy_eV": -2.47, "lengths_Å": {"C126–O149": 2.36, "H133–O151": 0.97, "C126–H133": 4.81}}, {"state": "saddle 2", "is": "a saddle", "energy_eV": -2.4, "lengths_Å": {"C126–O149": 1.8, "H133–O151": 0.97, "C126–H133": 4.13}, "angles_deg": {"H133–C126–O149": 27, "C126–H133–O151": 42}, "imaginary_wavenumber_per_cm": 89, "bonded_neighbours_Å": {"C126": "H132 1.09, N127 1.34, C125 1.50", "H133": "O151 0.97", "O149": "O150 1.41", "O151": "H133 0.97, O150 1.44"}, "bader_charges_e": {"C126": 0.72, "H133": 0.57, "O149": -0.52, "O151": -0.57, "sum over the atoms from the gas": -1.15}, "gap_eV": {"r²SCAN+rVV10": 3.59, "HSE06-D3(BJ)": 4.49}, "dipole_e_Å": 0.31}, {"state": "the path's end", "is": "a minimum", "energy_eV": -2.41, "lengths_Å": {"C126–O149": 1.59, "H133–O151": 0.97, "C126–H133": 3.92}, "bonded_neighbours_Å": {"C126": "H132 1.09, N127 1.38, C125 1.51, O149 1.59", "H133": "O151 0.97", "O149": "O150 1.43, C126 1.59", "O151": "H133 0.97, O150 1.43"}, "bader_charges_e": {"C126": 0.73, "H133": 0.57, "O149": -0.53, "O151": -0.56, "sum over the atoms from the gas": -1.14}, "gap_eV": {"r²SCAN+rVV10": 3.38, "HSE06-D3(BJ)": 4.34}, "dipole_e_Å": 0.24}]}, "structures": {"about": "Positions in Å of the reacting groups and the atoms that hold them, with the vacuum along +z. The slab is periodic in its plane, so two bonded atoms may be printed a cell apart. The minima and saddles are r²SCAN+rVV10's.", "the path's start": "C125 -1.39 11.28 15.61; C126 -0.45 12.47 15.83; N127 0.77 12.07 16.51; H132 -0.19 12.90 14.87; H133 -0.96 13.24 16.43; O149 -1.13 16.07 15.13; O150 -1.40 16.02 16.54; O151 -0.51 15.38 17.20", "saddle 1": "C125 -1.77 11.99 16.41; C126 -0.39 12.52 16.04; N127 0.74 11.95 16.61; H132 -0.27 12.64 14.96; H133 -0.40 13.65 16.43; O149 -1.11 16.07 15.17; O150 -1.45 15.70 16.46; O151 -0.48 15.02 17.03", "saddle 2": "C125 -1.90 11.85 16.30; C126 -0.55 12.29 15.82; N127 0.57 12.04 16.51; H132 -0.42 12.22 14.74; H133 -2.60 15.79 16.61; O149 -0.83 14.06 15.66; O150 -1.11 14.67 16.90; O151 -2.54 14.89 16.98", "the path's end": "C125 -1.85 11.47 16.24; C126 -0.55 12.09 15.80; N127 0.61 11.82 16.51; H132 -0.38 11.96 14.73; H133 -2.76 15.20 16.69; O149 -0.84 13.66 15.69; O150 -1.17 14.23 16.95; O151 -2.60 14.31 17.04"}, "notes_on_the_results": {"doubts": ["The path's start lies 0.47 eV above the adsorbed complex. No path up to it was converged, so a higher saddle may lie there. Or a much easier way may start from that complex.", "In the adsorbed complex the surface's own atoms have moments of 1.2 μB in all, where they had almost none. So an electron has already passed, or a bond has opened, and any value that counts from that state isn't from the unreacted gas.", "The total spin changes between the reactants apart and the adsorbed complex. The crossing between the spin states wasn't calculated, and may lie higher or slow the step.", "The program warned of the electronic state or energy of the adsorbed complex (changed order)."]}, "run_times": ["search for the lowest product with the learned potential PET-MAD and D3(BJ), 2 runs (151 to 161 atoms): 761 to 827 s each on 16 vCPUs (AMD EPYC).", "first guesses at the step's saddles with the learned potential PET-MAD and D3(BJ), 2 runs (151 to 161 atoms): 619 to 738 s each on 16 vCPUs (AMD EPYC).", "relaxations with a learned potential, and not DFT, 3 runs (148 to 151 atoms): 19 to 78 s each on one shared H100.", "checks of the proposed structures with the learned potential PET-MAD and D3(BJ), 3 runs (151 to 161 atoms): 48 to 553 s each on 8 vCPUs (AMD EPYC).", "r²SCAN+rVV10 relaxation in our DFT code, with the learned potential PET-MAD choosing the steps, 16 runs (112 to 151 atoms): 32 to 1,018 s each on 16 vCPUs (AMD EPYC, Intel Xeon).", "r²SCAN+rVV10 single point in our DFT code, with a search for lower electronic states, 22 runs (112 to 151 atoms): 43 to 724 s each on 16 vCPUs (AMD EPYC, Intel Xeon).", "r²SCAN+rVV10 relaxation of a molecule in our DFT code, with the learned potential PET-MAD choosing the steps (49 atoms): 73 s on 16 vCPUs (AMD EPYC).", "r²SCAN+rVV10 single point of a molecule in our DFT code, with a search for lower electronic states (49 atoms): 75 s on 16 vCPUs (AMD EPYC).", "search for the step's paths with the learned potential PET-MAD and D3(BJ) (151 atoms): 9,910 s on 16 vCPUs (Intel Xeon).", "searches for saddles and their ends with a learned potential, and not DFT, 3 runs (151 atoms): 17 to 443 s each on one shared H100.", "turning groups about their bonds, with no energies: 4 s on 4 vCPUs (AMD EPYC).", "r²SCAN+rVV10 relaxation of a molecule in our DFT code, with the learned potential PET-MAD choosing the steps, 2 runs (3 atoms): 18 to 55 s each on 8 vCPUs (AMD EPYC).", "r²SCAN+rVV10 single point of a molecule in our DFT code, with a search for lower electronic states, 2 runs (3 atoms): 31 to 55 s each on 8 vCPUs (AMD EPYC).", "r²SCAN+rVV10 search for saddles and their ends in our DFT code, with the learned potential PET-MAD choosing the steps (151 atoms): 5,772 s on 16 vCPUs (AMD EPYC).", "rev-vdW-DF2 single point of a molecule in our DFT code, with a search for lower electronic states (3 atoms): 19 s on 8 vCPUs (AMD EPYC).", "RPBE single point of a molecule in our DFT code, with a search for lower electronic states (3 atoms): 10 s on 8 vCPUs (AMD EPYC).", "HSE06-D3(BJ) single point of a molecule in our DFT code, with a search for lower electronic states (3 atoms): 12 s on 8 vCPUs (AMD EPYC).", "rev-vdW-DF2 single point in our DFT code, with a search for lower electronic states (148 atoms): 76 s on 16 vCPUs (AMD EPYC).", "RPBE single point in our DFT code, with a search for lower electronic states (148 atoms): 37 s on 16 vCPUs (AMD EPYC).", "HSE06-D3(BJ) single point in our DFT code, with a search for lower electronic states (148 atoms): 15 s on one H200.", "rev-vdW-DF2 single points on 5 structures in our DFT code, with a search for lower electronic states (151 atoms): 585 s on 16 vCPUs (AMD EPYC).", "RPBE single points on 5 structures in our DFT code, with a search for lower electronic states (151 atoms): 714 s on 16 vCPUs (Intel Xeon).", "HSE06-D3(BJ) single points on 5 structures in our DFT code, with a search for lower electronic states (151 atoms): 94 s on one H100.", "r²SCAN+rVV10 force constants by finite differences in our DFT code, 6 runs (148 to 151 atoms): 436 to 4,874 s each on 16 vCPUs (AMD EPYC, Intel Xeon).", "r²SCAN+rVV10 force constants by finite differences in our DFT code (3 atoms): 103 s on 8 vCPUs (AMD EPYC)."]}